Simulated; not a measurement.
{"formula": "LaMg2Ni9", "space_group": "R-3m", "property": "surface energy and work function", "of": {"face": "(1 0 -1 1)", "termination": "half a plane of La, with Ni at 0.34 Å beneath it as cut"}, "method": {"name": "r²SCAN on a slab", "program": "dft", "known_error": "In our r²SCAN tests on four faces of Fe and Ni, work functions were 0.25 to 1.0 eV too low, and Fe's mean surface energy matched measurement; other magnets' are untested."}, "notes": ["The slab was started in the crystal's magnetic order, and no other was tried at the face.", "The surface stress is rough: in our test on one face of a metal, it went from 0.8 to 1.9 N/m with the mesh and the thickness.", "The moments are sizes, for each element's outermost atoms, however deep those lie. Each is within a sphere whose radius is about 0.4 of its atom's shortest bond, so a change in that bond at the face changes the value by that alone.", "The cut leaves half of one plane on each side, and a face that ends in a whole plane can have very different values.", "The cut breaks 23.2 La–Ni (2.81 to 3.15 Å), 20.6 Mg–Ni (2.79 to 2.85 Å), 18.1 Ni–Ni (2.41 to 2.81 Å), 5.2 Mg–Mg (2.99 Å) and 2.6 La–Mg (3.41 Å) bonds per nm², for the two new faces together.", "The slab is bare and stoichiometric. A learned potential (PET-OMat) chose its cut and starting positions, from which r²SCAN relaxed it. A reconstruction may have been missed, and no other thickness was tried."], "caution": "The crystal's structure or ground state is in some doubt; see the notes after the results.", "structure": {"cell": {"a": 4.866, "c": 23.522}, "sites": [["La", "3a", 0, 0, 0], ["Mg", "6c", 0, 0, 0.1451], ["Ni", "3b", 0, 0, 0.5], ["Ni", "6c", 0, 0, 0.3337], ["Ni", "18h", 0.1652, 0.8348, 0.248]], "relaxed_in": "r²SCAN", "starting_structure": "a measured one from the Crystallography Open Database", "slab": {"atoms": 72, "thickness_A": 12.4, "surface_cell": {"a": 4.87, "b": 15.93, "gamma": 90.0}}}, "values": {"surface_energy_J_per_m2": 1.76, "work_function_eV": 3.24, "tensile_surface_stress_averaged_over_directions_N_per_m": 1.8, "outer_atoms_move_out_from_slab_middle_A": {"La": -0.06}, "moment_within_spheres_of_topmost_atoms_μB": {"Ni": {"least": 0.36, "greatest": 0.74}}, "their_moment_within_spheres_in_the_crystal_μB": {"Ni": 0.45}}, "ground_state": {"method": "r²SCAN", "program": "dft", "energy_above_hull_meV_per_atom": 8, "magnetic_order": "ferromagnetic"}, "notes_on_the_results": {"notes": ["Another cut of this face gives 1.76 J/m², as the mean of its two sides.", "The remaining notes are on the crystal's structure and ground state.", "DFT often gives a metal weak moments that the real one lacks, so this one's may not be real."]}, "run_times": {"this_property": ["The learned potential PET-OMat, first guess at the structure, which DFT may not use (12 atoms): 11 s on 4 vCPUs (AMD EPYC).", "The learned potential PET-OMat, screening and relaxations of candidate slabs, 4 runs (at most 96 atoms): from 51 s (1 face) to 3.2 min (12 faces) on 16 vCPUs, summing to 6.3 min.", "r²SCAN relaxation in a fixed cell, 5 runs (spin-polarised, cell with vacuum): from 52 s (24 atoms, 64 k-points, 4 steps) to 9.6 min (72 atoms, 24 k-points, 6 steps) on 16 vCPUs (Intel Xeon), summing to 23 min.", "r²SCAN single point, 8 runs (spin-polarised): from 79 s (24 atoms, 144 k-points, cell with vacuum) to 13 min (72 atoms, 48 k-points, cell with vacuum) on 16 vCPUs, summing to 42 min.", "r²SCAN single point, 2 runs (12 atoms, spin-polarised): 3.6 min (1,344 k-points) and 4.2 min (1,296 k-points) on 4 vCPUs.", "Together these used 20 vCPU-hours.", "These runs were for 5 cuts of its faces together."]}}